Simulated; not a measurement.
{"formula": "Pt2As", "space_group": "C2/m", "property": "orbital make-up of the electronic states", "method": {"name": "r²SCAN, with Löwdin's projections of the states", "program": "our DFT code", "known_error": "In our tests on 61 crystals, our DFT code and VASP agreed within 0.05 eV on a centre and 1 point on a share nine times in ten, but another choice of orbitals often changes a share by 10 to 60% of itself, and typically moves a centre by 0.1 eV, or by 0.3 for an early metal's d and 0.7 for a metal's p."}, "notes": ["Our DFT code projects the states on free atoms' orbitals, made orthogonal by Löwdin's method, and our own script averages over energy, so counts and shares are approximate.", "A shell's centre is the mean energy of the middle 80% of its filled states, over all its element's atoms, and its marks are the means around their 10% and 90% points. Its count includes its share of the bonds, so a formally empty shell has one too.", "Energies are from the Fermi level, and states are counted down to −12 eV, or −17 for As 4s and As 4p. A shell may have gaps between its marks, so its centre is a mean and needn't be a level. Weight in a distant band can pull a mark far out, and the centre too.", "Densities of states are of both spins, and are converged to about 5%, except beside narrow peaks and in dips. Those at the Fermi level are averaged over about 0.1 eV, so beside a steep edge they take in its tail.", "The rest of the states lies in shells that aren't named, such as most elements' outer s, or in no orbital, as between the atoms. Most metals' empty p shells aren't projected on, so their neighbours' counts and shares take in part of that weight.", "These states are calculated without spin–orbit coupling, which would split Pt 5d."], "values": {"filled_shells": {"Pt 5d": {"electrons_per_atom": 8.8, "centre_eV": -3.4, "lower_mark_eV": -5.8, "upper_mark_eV": -1.4}, "As 4s": {"electrons_per_atom": 1.7, "centre_eV": -11.75, "lower_mark_eV": -13.4, "upper_mark_eV": -3.3}, "As 4p": {"electrons_per_atom": 3.3, "centre_eV": -4.84, "lower_mark_eV": -7.3, "upper_mark_eV": -1.0}}, "states_at_the_fermi_level_per_eV_per_atom": 0.3, "mean_states_per_eV_per_atom_in_ranges_from_the_fermi_level": {"−1.5 to 0 eV": 0.63, "−0.3 to 0 eV": 0.33, "0 to 0.3 eV": 0.27, "0 to 1.5 eV": 0.38}, "shares_at_the_fermi_level_percent": {"Pt 5d": 49, "As 4p": 32, "As 4s": 5, "the rest": 14}, "states_at_the_fermi_level_per_eV_per_atom_of_its_element": {"Pt 5d": 0.22, "As 4s": 0.046, "As 4p": 0.29}}, "structure": {"cell": {"a": 9.632, "b": 3.864, "c": 6.851, "beta": 125.87}, "sites": [["Pt", "4i", 0.0926, 0, 0.2645], ["Pt", "4i", 0.2093, 0, 0.7343], ["As", "4i", 0.4122, 0, 0.1721]], "relaxed_in": "r²SCAN", "starting_structure": "a calculated one from the Alexandria database"}, "ground_state": {"method": "r²SCAN", "program": "our DFT code", "energy_above_hull_meV_per_atom": 78, "magnetic_order": "none"}, "notes_on_the_results": {"notes": ["Within 1.5 eV of the Fermi level the density of states, per eV and atom and averaged over about 0.1 eV, is highest (1.15) at the lower end of that range. Within 1.5 eV of the Fermi level it is lowest (0.26) at +0.20 eV.", "The remaining notes are on the crystal's structure and ground state.", "Another structure of this formula, one from Alexandria in space group P6_3/mmc, lies 49 meV per atom below the crystal."]}, "run_times": {"this_property": ["Our DFT code, r²SCAN single point with density of states (6 atoms, 10×10×10 k-mesh, 19×19×19 k-mesh for the density of states): 77 s on 16 vCPUs (Intel Xeon)."]}}